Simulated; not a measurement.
{"material": "amorphous SiO₂/largely crystalline HfO₂ with an oxide layer of 75% Mg and 25% Li", "family": "dipole layers between amorphous silica and largely crystalline hafnia", "design": {"dopant": "Mg", "codopant": "Li", "share": 25}, "added_cations_1e14_per_cm2": {"Li": 1.81, "Mg": 5.44}, "method": "Learned potentials made this structure. NEP89 quenched the two films, and PET-MAD relaxed them, and then, with every mass set to 25 u, melted the middle of the stack at 5000 K, held it at 3200 K for 4.5 ps, cooled it to 1400 K in 9 ps and then to 100 K, and relaxed it. r²SCAN at 500 eV (PAW, Γ point, dipole correction) then relaxed it for up to 12 steps, towards 0.12 eV/Å. Atoms tagged 0 stayed where the potentials put them, and those tagged 2 moved as one body. The undoped stacks' and crystalline oxides' values were calculated beforehand in the DFT code, with the same PAW files. A threshold shift is the vacuum step of a blank, which is the same stack with a layer of HfO₂, less this stack's.", "check_against_measurements": "This method missed its check: for six elements, differences between mean shifts were 0.32 V off, where 0.25 was allowed and predicting no change gives 0.44. That supports a large change's direction, and not its size. The other quantities are unchecked. No measured shift was compared for Li.", "limits": "There is no silicon channel, gate metal or fixed charge, and the layer was put at the interface by hand. The potentials have no explicit long-range electrostatics. PET-MAD's energies favour large dipoles more than r²SCAN's do, so it probably exaggerates differences between layers. The slab's free faces can set its gap. The melt's height is fixed by an assumed volume for each oxide, which the added thickness mostly repeats.", "note": "This is one small glass. Its step scatters from glass to glass by 0.6 to 1.2 V, depending on the layer, so only the mean of many is a prediction. A state's shares are as the DFT code divides it among the atoms, and another division would give other shares.", "zero_of_the_shifts": "The blank only adds HfO₂ to HfO₂, which should shift nothing, yet its vacuum step lies 0.26 ± 0.05 V from that of the stack with no layer, for an unknown cause. So the zero of these shifts is unsure by about that much, and those from the blank were mostly more negative than the measured ones.", "threshold_shift_of_all_cells_V": {"mean": -0.521, "standard_error": 0.086, "cells": 126, "mean_from_the_stack_with_no_layer": -0.262}, "r2SCAN": {"vacuum_step_hafnia_less_silica_eV": -1.558, "slab_gap_eV": 3.757, "highest_filled_state_shares": {"O": 0.95, "Si": 0.03, "Hf": 0.0, "Mg": 0.01, "Li": 0.0}, "lowest_empty_state_shares": {"O": 0.4, "Si": 0.0, "Hf": 0.6, "Mg": 0.0, "Li": 0.0}, "threshold_shift_V": -0.068, "largest_force_left_eV_per_angstrom": 0.075, "dopants": {"Li": {"effective_coordination_number": 3.01, "oxygen_bond_angstrom": 2.027, "share_of_its_oxygens_on_Si": 0.14, "share_of_its_oxygens_on_Hf": 0.86}, "Mg": {"effective_coordination_number": 4.3, "oxygen_bond_angstrom": 2.02, "share_of_its_oxygens_on_Si": 0.52, "share_of_its_oxygens_on_Hf": 0.52}}, "Si_O_Si_bridges": 45, "oxygens_on_one_Si": 7, "O_O_bonds": 0}, "structure_from_the_learned_potentials": {"cell_angstrom": [10.5, 10.5, 28.0], "elements": "O Si O O O O O O O O O O O Si Si Si O O Si Si O O O O Si Si O Si Si O Si O Si O O O O Si O Si Si O O O Si O O O O O Si O O O O O O O Si O Si O Si O O Si Si Si Si O O O O Hf O O O Hf O O O Hf O O Hf O O Hf Hf O O Hf O O O O Hf O O O O Hf Hf O Hf O Hf Hf O Hf O O O Hf O O Hf O O Hf O O O Hf Hf O Hf O O O O Hf Hf O O Hf O O O O O Hf O O O O O Mg Mg Mg O O Mg O Mg Mg O Li Li", "tags": "100110001110111100110010000011100110110001111101011010011110000111001100121121222111221122211111122121222221211212221121221121112212211221112221111111111111111", "positions_angstrom": [[7.428, 9.067, 12.327], [8.002, 7.991, 6.13], [7.133, 3.147, 7.501], [8.008, 6.389, 9.377], [1.195, 6.193, 10.847], [8.863, 3.274, 5.593], [6.727, 7.056, 5.743], [1.797, 2.548, 8.58], [9.912, 7.692, 12.536], [4.456, 8.793, 12.612], [3.694, 6.532, 11.145], [3.029, 1.208, 6.666], [0.403, 0.114, 12.969], [6.826, 10.472, 11.626], [1.131, 3.98, 13.445], [3.336, 8.039, 11.645], [7.755, 9.486, 5.468], [6.931, 1.698, 5.244], [6.904, 5.123, 11.948], [4.222, 10.414, 13.066], [6.109, 5.636, 7.876], [7.339, 0.576, 7.604], [9.734, 2.826, 10.419], [2.779, 5.827, 8.481], [5.842, 5.8, 6.289], [6.678, 1.872, 8.371], [9.803, 2.257, 8.049], [6.895, 0.259, 6.045], [4.884, 9.124, 9.53], [0.989, 6.868, 14.205], [0.762, 6.572, 12.507], [10.271, 7.116, 8.261], [10.006, 3.238, 6.73], [2.934, 0.578, 12.384], [7.784, 3.76, 11.894], [5.298, 10.439, 6.048], [6.037, 5.249, 10.552], [8.244, 2.515, 10.952], [10.113, 4.796, 7.176], [2.876, 5.554, 6.882], [8.895, 7.682, 8.919], [7.08, 2.303, 9.842], [1.247, 2.602, 12.616], [6.05, 10.077, 10.23], [8.508, 7.922, 11.778], [2.552, 4.779, 13.448], [8.03, 8.326, 7.714], [3.038, 4.177, 10.6], [1.516, 6.285, 6.297], [5.654, 0.584, 12.578], [1.33, 1.063, 12.109], [4.183, 9.732, 8.213], [8.066, 1.03, 11.662], [0.881, 2.665, 6.081], [4.234, 6.1, 6.158], [8.931, 8.51, 10.301], [1.906, 8.038, 12.35], [3.499, 8.975, 10.352], [2.565, 5.603, 10.134], [3.01, 3.944, 6.688], [10.464, 6.344, 6.837], [6.355, 4.455, 5.473], [4.367, 0.51, 7.251], [0.07, 5.047, 12.776], [0.993, 1.075, 10.467], [6.397, 6.252, 9.309], [2.219, 2.569, 7.0], [7.271, 3.165, 5.888], [0.378, 2.164, 9.385], [5.63, 7.686, 9.403], [9.401, 7.14, 5.831], [5.075, 1.674, 8.154], [7.434, 1.615, 18.972], [9.195, 10.078, 22.328], [6.248, 4.614, 16.899], [8.693, 9.628, 17.556], [5.695, 8.615, 20.935], [9.078, 5.894, 18.623], [2.195, 0.838, 20.748], [2.196, 3.363, 20.937], [7.446, 0.872, 22.704], [7.401, 8.208, 16.794], [10.467, 9.165, 15.522], [9.252, 7.109, 16.94], [7.444, 7.496, 21.225], [3.944, 6.122, 22.696], [4.382, 7.153, 14.774], [3.802, 3.324, 17.238], [2.196, 10.08, 22.33], [3.946, 8.93, 22.756], [9.193, 0.832, 20.745], [5.515, 0.801, 18.642], [5.568, 7.115, 17.086], [0.654, 3.653, 14.983], [0.444, 1.987, 19.009], [5.292, 1.866, 16.918], [5.626, 5.698, 15.277], [3.946, 0.872, 22.7], [2.196, 8.613, 20.937], [3.906, 2.041, 19.1], [5.696, 6.089, 20.743], [2.336, 5.925, 18.648], [3.945, 2.247, 21.229], [9.195, 3.358, 20.94], [5.695, 4.832, 22.325], [7.442, 3.682, 22.755], [3.944, 7.498, 21.226], [0.438, 3.053, 16.848], [7.444, 8.93, 22.752], [3.969, 8.541, 17.504], [2.271, 1.915, 16.983], [0.446, 3.679, 22.755], [7.507, 4.718, 19.146], [5.696, 10.081, 22.328], [9.197, 8.609, 20.937], [0.442, 6.12, 22.705], [9.295, 0.72, 18.603], [3.895, 7.307, 19.096], [9.199, 6.082, 20.744], [2.165, 0.61, 18.56], [2.19, 6.086, 20.746], [3.946, 3.682, 22.754], [9.561, 4.314, 17.535], [0.49, 8.477, 17.276], [0.445, 7.493, 21.23], [0.464, 6.941, 19.01], [5.894, 5.728, 18.618], [7.27, 9.717, 15.235], [0.446, 8.929, 22.756], [7.445, 6.123, 22.696], [2.244, 7.107, 16.99], [2.195, 4.83, 22.328], [7.444, 2.245, 21.23], [1.841, 4.304, 17.686], [4.102, 4.744, 18.699], [0.446, 2.244, 21.229], [5.695, 3.364, 20.934], [7.446, 7.296, 18.91], [3.876, 4.641, 15.76], [2.288, 9.603, 17.095], [5.698, 0.838, 20.748], [9.195, 4.83, 22.328], [0.443, 0.87, 22.7], [9.534, 1.533, 16.723], [5.811, 5.012, 13.165], [0.45, 9.906, 18.753], [7.716, 6.527, 12.052], [2.646, 6.128, 15.01], [5.938, 8.425, 14.082], [5.791, 0.417, 15.712], [4.376, 10.275, 14.645], [7.172, 7.068, 15.052], [0.707, 8.902, 13.75], [3.901, 10.0, 18.947], [4.001, 4.724, 12.176], [9.072, 10.472, 15.593], [5.775, 9.675, 17.353], [9.707, 6.548, 15.022], [7.64, 3.478, 17.721]]}, "structure_after_r2SCAN": {"cell_angstrom": [10.5, 10.5, 28.0], "elements": "O Si O O O O O O O O O O O Si Si Si O O Si Si O O O O Si Si O Si Si O Si O Si O O O O Si O Si Si O O O Si O O O O O Si O O O O O O O Si O Si O Si O O Si Si Si Si O O O O Hf O O O Hf O O O Hf O O Hf O O Hf Hf O O Hf O O O O Hf O O O O Hf Hf O Hf O Hf Hf O Hf O O O Hf O O Hf O O Hf O O O Hf Hf O Hf O O O O Hf Hf O O Hf O O O O O Hf O O O O O Mg Mg Mg O O Mg O Mg Mg O Li Li", "tags": "100110001110111100110010000011100110110001111101011010011110000111001100121121222111221122211111122121222221211212221121221121112212211221112221111111111111111", "positions_angstrom": [[7.426, 9.011, 12.274], [8.002, 7.991, 6.13], [7.133, 3.147, 7.501], [8.021, 6.383, 9.373], [1.221, 6.141, 10.82], [8.863, 3.274, 5.593], [6.727, 7.056, 5.743], [1.797, 2.548, 8.58], [9.938, 7.625, 12.487], [4.499, 8.745, 12.541], [3.725, 6.485, 11.104], [3.029, 1.208, 6.666], [0.401, 0.088, 12.903], [6.82, 10.438, 11.626], [1.179, 3.921, 13.322], [3.362, 7.988, 11.6], [7.755, 9.486, 5.468], [6.931, 1.698, 5.244], [6.948, 5.078, 11.896], [4.215, 10.333, 13.053], [6.109, 5.636, 7.876], [7.339, 0.576, 7.604], [9.764, 2.76, 10.425], [2.779, 5.827, 8.481], [5.842, 5.8, 6.289], [6.678, 1.872, 8.371], [9.803, 2.257, 8.049], [6.895, 0.259, 6.045], [4.881, 9.113, 9.524], [1.024, 6.8, 14.145], [0.793, 6.501, 12.465], [10.271, 7.116, 8.261], [10.006, 3.238, 6.73], [2.949, 0.491, 12.32], [7.842, 3.73, 11.869], [5.298, 10.439, 6.048], [6.064, 5.207, 10.516], [8.27, 2.466, 10.943], [10.113, 4.796, 7.176], [2.876, 5.554, 6.882], [8.895, 7.682, 8.919], [7.098, 2.279, 9.841], [1.317, 2.558, 12.47], [6.02, 10.086, 10.238], [8.534, 7.882, 11.745], [2.576, 4.758, 13.313], [8.03, 8.326, 7.714], [3.086, 4.13, 10.529], [1.516, 6.285, 6.297], [5.672, 0.523, 12.63], [1.352, 1.001, 12.028], [4.183, 9.732, 8.213], [8.059, 0.993, 11.666], [0.881, 2.665, 6.081], [4.234, 6.1, 6.158], [8.954, 8.518, 10.288], [1.938, 7.986, 12.303], [3.484, 8.923, 10.309], [2.593, 5.562, 10.113], [3.01, 3.944, 6.688], [10.464, 6.344, 6.837], [6.355, 4.455, 5.473], [4.367, 0.51, 7.251], [0.08, 4.984, 12.715], [0.996, 0.982, 10.389], [6.409, 6.25, 9.302], [2.219, 2.569, 7.0], [7.271, 3.165, 5.888], [0.387, 2.124, 9.363], [5.656, 7.687, 9.412], [9.401, 7.14, 5.831], [5.075, 1.674, 8.154], [7.556, 1.578, 18.786], [9.329, 10.002, 22.122], [6.352, 4.51, 16.742], [8.72, 9.614, 17.385], [5.828, 8.539, 20.729], [9.212, 5.842, 18.429], [2.329, 0.762, 20.542], [2.329, 3.287, 20.73], [7.579, 0.796, 22.498], [7.526, 8.148, 16.624], [10.54, 9.137, 15.4], [9.371, 7.065, 16.762], [7.578, 7.42, 21.018], [4.077, 6.046, 22.49], [4.49, 7.099, 14.635], [3.928, 3.252, 17.066], [2.329, 10.004, 22.123], [4.08, 8.854, 22.55], [9.327, 0.756, 20.539], [5.653, 0.737, 18.429], [5.696, 7.031, 16.905], [0.745, 3.546, 14.845], [0.58, 1.921, 18.808], [5.414, 1.788, 16.708], [5.722, 5.629, 15.163], [4.079, 0.796, 22.493], [2.329, 8.537, 20.731], [4.047, 1.975, 18.899], [5.829, 6.013, 20.537], [2.482, 5.862, 18.453], [4.078, 2.171, 21.023], [9.328, 3.282, 20.734], [5.829, 4.755, 22.119], [7.576, 3.606, 22.548], [4.077, 7.422, 21.02], [0.562, 2.978, 16.71], [7.578, 8.854, 22.545], [4.105, 8.484, 17.284], [2.404, 1.841, 16.795], [0.58, 3.603, 22.548], [7.646, 4.664, 18.968], [5.83, 10.005, 22.122], [9.33, 8.533, 20.73], [0.576, 6.044, 22.498], [9.407, 0.661, 18.401], [4.026, 7.254, 18.891], [9.332, 6.006, 20.538], [2.292, 0.531, 18.354], [2.323, 6.01, 20.54], [4.079, 3.605, 22.548], [9.694, 4.258, 17.366], [0.649, 8.39, 17.087], [0.578, 7.417, 21.024], [0.602, 6.886, 18.814], [6.025, 5.651, 18.443], [7.361, 9.641, 15.029], [0.579, 8.853, 22.55], [7.578, 6.047, 22.49], [2.385, 7.03, 16.79], [2.328, 4.754, 22.122], [7.578, 2.169, 21.024], [1.975, 4.235, 17.514], [4.227, 4.684, 18.518], [0.579, 2.168, 21.022], [5.828, 3.288, 20.728], [7.568, 7.231, 18.72], [3.976, 4.568, 15.583], [2.407, 9.526, 16.903], [5.831, 0.762, 20.541], [9.329, 4.754, 22.122], [0.576, 0.794, 22.494], [9.64, 1.485, 16.537], [5.854, 4.924, 13.095], [0.558, 9.839, 18.53], [7.722, 6.499, 12.011], [2.731, 6.082, 14.885], [6.064, 8.302, 13.915], [5.888, 0.339, 15.496], [4.331, 10.184, 14.629], [7.313, 6.97, 14.888], [0.759, 8.864, 13.649], [4.033, 9.943, 18.723], [4.066, 4.66, 12.091], [9.153, 10.447, 15.396], [5.91, 9.599, 17.162], [9.669, 6.498, 14.852], [7.782, 3.415, 17.55]]}, "run_times": ["melt and quench of 2 cells with the learned potential PET-MAD, 64 runs (159 atoms): 2,486 to 4,878 s each on 4 vCPUs (AMD EPYC, Intel Xeon).", "r²SCAN relaxation, 127 runs (159 atoms): 87 to 1,360 s each on 16 vCPUs (AMD EPYC, Intel Xeon).", "HSE06 single point, 4 runs (159 atoms): 569 to 758 s each on 16 vCPUs (Intel Xeon)."]}